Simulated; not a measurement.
{"formula": "LaAc4N5", "space_group": "I4", "property": "orbital make-up of the electronic states", "method": {"name": "r²SCAN, with Löwdin's projections of the states", "program": "our DFT code", "known_error": "In our tests on 61 crystals, our DFT code and VASP agreed within 0.05 eV on a centre and 1 point on a share nine times in ten, but another choice of orbitals often changes a share by 10 to 60% of itself, and typically moves a centre by 0.1 eV, or by 0.3 for an early metal's d and 0.7 for a metal's p."}, "notes": ["Our DFT code projects the states on free atoms' orbitals, made orthogonal by Löwdin's method, and our own script averages over energy, so counts and shares are approximate.", "A shell's centre is the mean energy of the middle 80% of its filled states, over all its element's atoms, and its marks are the means around their 10% and 90% points. Its count includes its share of the bonds, so a formally empty shell has one too.", "What a shell has below the lowest energy that is counted, as in the 2s bands of N, O and F, is left out, so its count can be short.", "Energies are from the valence-band top, and states are counted down to −12 eV. A shell may have gaps between its marks, so its centre is a mean and needn't be a level. Weight in a distant band can pull a mark far out, and the centre too.", "The shares of the highest filled and the lowest empty state are means over any states that are degenerate with them. Those within 0.3 eV can differ, since a flatter band nearby can outweigh that state.", "The rest of the states lies in shells that aren't named, such as most elements' outer s, or in no orbital, as between the atoms. Most metals' empty p shells aren't projected on, so their neighbours' counts and shares take in part of that weight.", "The d shells of La and Ac are wide enough to take in part of the neighbours' states, so their weight in the filled states can be too high.", "The f shell of La is empty in the free atom, so its count is mixed in from other states, and its weight in the filled states depends much on the projection.", "The f shell of Ac is empty in the free atom, so its count is mixed in from other states, and its weight in the filled states depends much on the projection.", "r²SCAN puts the empty f levels of Ac too low, so their share of the lowest empty states can be too high.", "The values leave out spin–orbit coupling."], "caution": "The crystal's structure or ground state is in some doubt; see the notes after the results.", "values": {"filled_shells": {"La 5d": {"electrons_per_atom": 1.5, "centre_eV": -1.98, "lower_mark_eV": -6.2, "upper_mark_eV": -1.0}, "La 4f": {"electrons_per_atom": 0.2, "centre_eV": -1.52, "lower_mark_eV": -4.8, "upper_mark_eV": -0.8}, "Ac 6d": {"electrons_per_atom": 1.4, "centre_eV": -2.0, "lower_mark_eV": -7.1, "upper_mark_eV": -1.0}, "Ac 5f": {"electrons_per_atom": 0.4, "centre_eV": -2.36, "lower_mark_eV": -10.1, "upper_mark_eV": -0.9}, "N 2p": {"electrons_per_atom": 3.9, "centre_eV": -1.6, "lower_mark_eV": -2.6, "upper_mark_eV": -0.7}}, "shares_within_0.3_eV_of_the_valence_band_top_percent": {"N 2p": 81, "Ac 6d": 5, "La 5d": 1, "Ac 5f": 1, "the rest": 12}, "shares_within_0.3_eV_of_the_conduction_band_bottom_percent": {"Ac 6d": 73, "La 5d": 18, "N 2p": 5, "Ac 5f": 3, "La 4f": 1}, "shares_of_the_highest_filled_state_percent": {"N 2p": 86, "Ac 6d": 1, "Ac 5f": 1, "the rest": 12}, "shares_of_the_lowest_empty_state_percent": {"Ac 6d": 80, "La 5d": 19}}, "structure": {"cell": {"a": 8.453, "c": 5.848}, "sites": [["La", "2a", 0, 0, 0], ["Ac", "8c", 0.102, 0.2992, 0.5031], ["N", "2a", 0, 0, 0.591], ["N", "8c", 0.0966, 0.2957, 0.064]], "relaxed_in": "r²SCAN", "starting_structure": "a calculated one from the Alexandria database"}, "ground_state": {"method": "r²SCAN", "program": "our DFT code", "energy_above_hull_meV_per_atom": 0, "magnetic_order": "none"}, "notes_on_the_results": {"notes": ["The remaining notes are on the crystal's structure and ground state.", "In r²SCAN, a gap as narrow as this crystal's is often half the real one, or less."]}, "run_times": {"this_property": ["Our DFT code, r²SCAN single point with density of states (10 atoms, 6×6×6 k-mesh, 12×12×12 k-mesh for the density of states): 85 s on 16 vCPUs (Intel Xeon)."]}}